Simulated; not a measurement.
{"formula": "CaYS2", "space_group": "P6_3/mmc", "property": "Bader charges", "method": {"name": "r²SCAN, with Bader's analysis of the density", "program": "our DFT code", "known_error": "In our tests on over 100 crystals, our DFT code's and VASP's mean charges of an element differed by 0.01 e in the median, and by about 0.3 e at most, in perchlorates, where our DFT code's match a calculation with all the electrons."}, "notes": ["A Bader charge is not an oxidation state: in a salt it's usually smaller, and in an alloy it also counts how the atoms share the space.", "Our own script averages the atoms' charges, and gives any maximum of the density on a bond between two like atoms of a non-metal or metalloid to those atoms.", "Electrons between the atoms, as in an electride, count as an atom's unless the density has a maximum there."], "caution": "The crystal's structure or ground state is in some doubt; see the notes after the results.", "structure": {"cell": {"a": 3.907, "c": 13.364}, "sites": [["Ca", "2c", "1/3", "2/3", 0.25], ["Y", "2a", 0, 0, 0], ["S", "4f", "1/3", "2/3", 0.6198]], "relaxed_in": "r²SCAN", "starting_structure": "a calculated one from the Alexandria database"}, "values": {"mean_charges_e": {"Ca": 1.42, "Y": 1.82, "S": -1.62}, "mean_basin_volumes_Å3": {"Ca": 14.0, "Y": 15.1, "S": 29.6}}, "ground_state": {"method": "r²SCAN", "program": "our DFT code", "energy_above_hull_meV_per_atom": 73, "magnetic_order": "none"}, "notes_on_the_results": {"notes": ["The remaining notes are on the crystal's structure and ground state.", "Another structure of this formula, one from Alexandria in space group R-3m, lies 54 meV per atom below the crystal."]}, "run_times": {"this_property": ["Our DFT code, r²SCAN single point with Bader charges (8 atoms, 676 k-points): 11 s on 4 vCPUs (Intel Xeon)."]}}